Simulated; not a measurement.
{"material": "amorphous Ta₂O₅", "defect": "Se in place of Ta", "method": "These results are calculated by density functional theory, in the hybrid HSE06 unless a key names another functional. The film is modelled by 6 periodic cells, with no surface, which were chosen from 8 for a low energy and a wide gap. First the learned potential PET-MAD-S 1.6 quenched them from the melt at about 70 K/ps, with springs to keep hot anions from pairing. r²SCAN then aged each by keeping whichever of over 100 local disturbances lowered it, and r²SCAN+rVV10 relaxed it to zero stress. Plain r²SCAN then relaxed its atoms once more. Each site is a random Ta atom of a cell. The film only relaxes about the defect, and isn't melted or annealed with it, so an impurity that was there during growth may be bonded otherwise. Our plane-wave PAW DFT code relaxed each charge at fixed volume and spin, first in r²SCAN (500 eV) from distorted starts and from the neighbouring charges' structures, and then in HSE06 (450 eV) from the best of those, at Γ. Spin–orbit coupling and zero-point motion are left out. Charged cells have Kumagai and Oba's correction, and vertical levels that of Gake et al., both in our own code, with the film's dielectric constants from perturbation theory in r²SCAN, at Γ in one to three of its cells.", "known_error": "In our tests, mostly on vacancies, H and main-group guests in oxides and nitrides, a site's thermodynamic level in HSE06 moved by 0.05 eV in VASP at the same structures (root mean square), by 0.2 in a cell four times as large, and by 0.2 with 60% more starts, which moved a mean of six sites by 0.1. Most hardly moved, and a few by 1 eV or more. Those starts moved HSE06's vertical levels by 0.4 eV, and formation energies in both HSE06 and r²SCAN by 0.2, apart from two sites in Si₃N₄. Where we compared them, HSE06's gaps of such cells lay from about 1.5 eV under measured ones (SiO₂ and AlN) to about 1 over (Nb₂O₅), so whether a level near an edge is in a real film's gap isn't settled.", "check_against_measurements": "In HSE06, eleven vertical levels in amorphous oxides were 0.9 eV from measured absorption, photoemission and detrapping energies (root mean square), which misses our bar of 0.6, though an absorption also has the attraction that these leave out. The error in a change was 1.2 eV, against 2.1 for predicting none. HSE06's thermodynamic levels in two silicate glasses failed against redox potentials in melts: under 80% of pairs were in order, and changes were worse than predicting none. A melt compensates each charge and these cells don't, and the errors follow the defect's charge, by about 1 eV for each unit.", "definitions": "A level is the Fermi level at which two relaxed charges are equal in energy, whatever barrier lies between them. A vertical level keeps the atoms of its first charge, and has no attraction between electron and hole. Each method's edges are its own highest filled and lowest empty levels of the same cell with nothing added. They can be tail states, and they and the film's own traps can lie on the miscoordinated atoms that a fast quench leaves. U is the level at which a charge gains an electron less that at which it loses one. It is given only at sites where every carrier is on or beside the defect, and the spin on the Se changes in both steps with no bond between anions made or broken, so its mean needn't be the difference of the mean levels. A carrier counts as spread if under about half of it lies in a sphere of 15 atoms' volume. So small a cell can't hold a shallow, hydrogen-like state. A state with no unpaired electron is spin-restricted. Each method has its own state of each charge, which is the lowest that it found, except that one with a spread carrier has to be 0.7 eV lower to count, and one with a carrier trapped elsewhere 0.5 eV. Charges that weren't tried can be lower, as the film itself can trap further carriers. A bond is any contact within 0.45 Å of the covalent radii's sum that no third atom bridges at over 80°. Formation energies have the Fermi level at the method's own valence edge, and exchange atoms with trigonal Se and bcc Ta. They leave out what the glass itself gained, where undoing the defect shows a gain. If the Se held all the change, its formal valence would be the charge plus 5. An atom's spin or share is that in its Voronoi cell.", "charges_tried": ["+1", "0", "−1"], "site": "5 of 6", "place_angstrom": [0.14, 7.77, 8.89], "bonds_of_the_Ta_that_was_there_in_r2scan": "O at 1.81, O at 1.88, O at 1.91, O at 2.01, O at 2.08, O at 2.75 Å", "the_host_cells_atoms_by_number_of_bonds_in_r2scan": {"O": {"2": 46, "3": 28, "4": 1}, "Ta": {"5": 4, "6": 22, "7": 4}}, "structure_before_relaxing_made_from_the_r2scan_host": {"lattice_angstrom": [[11.188, -0.169, 0.145], [-0.169, 11.082, -0.002], [0.145, -0.003, 11.201]], "positions_angstrom": {"O1": [6.1, 0.51, 3.44], "O2": [3.11, 2.19, 7.35], "O3": [4.38, 4.87, 0.02], "O4": [6.13, 5.09, 5.58], "O5": [0.82, 10.47, 2.0], "O6": [4.6, 9.61, 4.82], "O7": [9.09, 10.78, 1.97], "O8": [0.57, 0.98, 8.39], "O9": [0.73, 4.13, 7.54], "O10": [9.71, 7.68, 3.4], "O11": [3.5, 2.63, 1.59], "O12": [9.59, 8.35, 9.29], "O13": [4.01, 9.97, 1.25], "O14": [8.76, 10.92, 9.41], "O15": [4.6, 9.09, 10.07], "O16": [3.33, 5.51, 2.93], "O17": [3.1, 0.1, 9.02], "O18": [5.71, 1.5, 1.23], "O19": [4.59, 2.23, 10.13], "O20": [6.05, 4.83, 8.09], "O21": [6.39, 0.8, 9.21], "O22": [9.71, 0.14, 6.88], "O23": [9.81, 6.3, 5.38], "O24": [10.11, 3.0, 6.06], "O25": [3.86, 6.84, 5.2], "O26": [0.37, 4.98, 4.87], "O27": [10.15, 3.55, 3.37], "O28": [6.95, 10.17, 12.5], "O29": [2.79, 3.98, 9.33], "O30": [-0.03, 6.55, 7.56], "O31": [8.14, 2.35, 8.05], "O32": [9.14, 8.61, 0.85], "O33": [0.93, 9.66, 8.52], "O34": [7.57, 3.11, 5.21], "O35": [7.09, 9.66, 7.77], "O36": [0.01, 6.6, 10.35], "O37": [0.49, 1.55, 3.14], "O38": [0.89, 6.17, 2.88], "O39": [8.79, 1.08, 3.94], "O40": [1.52, 7.44, 5.15], "O41": [5.89, 5.18, 2.36], "O42": [2.36, 9.25, 3.44], "O43": [8.45, 7.59, 7.0], "O44": [1.82, 1.86, 10.88], "O45": [2.09, 7.64, 9.39], "O46": [1.74, 10.23, 5.74], "O47": [2.69, 7.3, 1.06], "O48": [7.92, 6.28, 9.79], "O49": [4.79, 10.83, 7.16], "O50": [7.19, 0.45, 6.14], "O51": [6.9, 3.79, 10.48], "O52": [0.43, 8.21, 1.3], "O53": [1.65, 4.66, 0.56], "O54": [2.71, 4.32, 5.5], "O55": [5.72, 6.98, 11.16], "O56": [10.16, 5.57, 1.59], "O57": [7.99, 1.14, 0.3], "O58": [3.09, 0.8, 3.71], "O59": [7.5, 2.82, 2.52], "O60": [0.53, 1.07, 5.44], "O61": [8.24, 5.35, 3.58], "O62": [7.25, 9.03, 10.39], "O63": [5.06, 3.07, 3.88], "O64": [3.33, 8.65, 7.23], "O65": [7.87, 9.23, 5.02], "O66": [10.68, -0.37, -0.19], "O67": [5.18, 7.85, 2.11], "O68": [5.91, 7.12, 8.54], "O69": [3.61, 5.64, 7.52], "O70": [5.64, 2.48, 7.24], "O71": [10.62, 9.77, 4.23], "O72": [2.04, 9.85, 10.88], "O73": [10.64, 8.9, 6.71], "O74": [8.71, 4.79, 7.34], "O75": [5.92, 7.94, 6.22], "Ta76": [8.67, 10.23, 11.2], "Ta77": [4.54, 1.67, 2.87], "Ta78": [6.48, 2.0, 10.72], "Ta79": [6.83, 4.14, 3.71], "Ta80": [2.9, 3.38, -0.1], "Ta81": [3.0, 8.69, 5.35], "Ta82": [2.57, 3.99, 7.44], "Ta83": [1.21, 0.3, 10.06], "Ta84": [7.77, 7.99, 8.67], "Ta85": [10.18, 5.46, 3.55], "Ta86": [0.65, 6.26, 0.85], "Ta87": [8.11, 0.46, 7.83], "Ta88": [3.06, 9.19, 9.05], "Ta89": [5.53, 8.94, 0.55], "Ta90": [11.35, 10.69, 7.07], "Ta91": [5.21, 6.3, 6.72], "Ta92": [6.24, 5.57, 9.9], "Ta93": [4.51, 6.12, 1.58], "Ta94": [7.18, 3.6, 6.96], "Ta95": [10.26, 9.18, 2.29], "Ta96": [4.57, 1.22, 8.19], "Ta97": [10.3, 2.02, 4.45], "Ta98": [7.61, 0.88, 2.38], "Ta99": [10.47, 4.8, 6.7], "Ta100": [9.44, 8.26, 5.37], "Ta101": [1.36, 0.01, 3.9], "Ta102": [2.2, 5.79, 4.43], "Ta103": [6.16, 9.85, 5.91], "Ta104": [2.3, 9.15, 1.49], "Se105": [0.14, 7.77, 8.89]}}, "gap_in_hse06_ev": 4.89, "gap_in_r2scan_ev": 3.77, "levels": [{"charges": "+1/0", "above_valence_edge_in_hse06_ev": 2.95, "below_conduction_edge_in_hse06_ev": 1.94, "above_valence_edge_in_r2scan_ev": 1.97}, {"charges": "0/−1", "above_valence_edge_in_hse06_ev": 1.12, "below_conduction_edge_in_hse06_ev": 3.76, "above_valence_edge_in_r2scan_ev": 0.42}, {"charges": "+1/−1", "above_valence_edge_in_hse06_ev": 2.04, "below_conduction_edge_in_hse06_ev": 2.85, "above_valence_edge_in_r2scan_ev": 1.19}], "vertical_levels": [{"from_charge": "0", "to_charge": "+1", "above_valence_edge_in_hse06_ev": 0.41, "below_conduction_edge_in_hse06_ev": 4.48}, {"from_charge": "0", "to_charge": "−1", "above_valence_edge_in_hse06_ev": 3.11, "below_conduction_edge_in_hse06_ev": 1.78}], "u_by_charge_in_hse06_ev": {"0": -1.83}, "states_in_hse06": [{"charge": "+1", "unpaired_electrons": 0, "lowest_of_the_charges_tried_at_fermi_levels": "below 2.04 eV", "formation_energy_in_r2scan_ev": 7.73, "correction_included_in_hse06_ev": -0.08, "bonds_of_the_added_Se": "O at 1.58, O at 1.64, O at 1.65, O at 1.67 Å", "unpaired_electrons_tried_in_either_method": [0], "starts": {"HSE06": 1, "r²SCAN": 13}, "largest_force_ev_per_angstrom": 0.022, "relaxed_positions_of_atoms_that_moved_over_0.15_angstrom": {"O6": [4.7, 9.52, 4.93], "O8": [0.33, 1.14, 8.44], "O12": [10.54, 8.34, 9.5], "O17": [3.2, 0.38, 9.46], "O19": [4.7, 2.39, 10.16], "O23": [9.84, 6.42, 5.49], "O28": [6.92, 10.19, 12.31], "O30": [0.08, 6.58, 7.67], "O33": [1.31, 10.15, 8.33], "O35": [6.94, 9.8, 7.79], "O36": [0.36, 6.2, 10.25], "O43": [8.61, 7.85, 7.21], "O45": [2.02, 7.75, 9.15], "O48": [7.78, 6.41, 9.59], "O49": [4.45, 10.67, 7.67], "O50": [7.0, 0.43, 6.18], "O51": [7.02, 3.87, 10.54], "O53": [1.73, 4.62, 0.73], "O61": [8.28, 5.31, 3.73], "O62": [7.26, 8.95, 10.23], "O68": [5.53, 7.01, 8.64], "O73": [10.78, 9.06, 6.66], "O75": [6.13, 7.87, 6.57], "Ta84": [7.25, 7.97, 8.45], "Ta86": [0.75, 6.22, 0.98], "Ta88": [3.15, 9.56, 8.86], "Ta90": [11.39, 10.84, 7.07], "Ta91": [5.06, 6.23, 6.74], "Ta96": [4.57, 1.33, 8.37], "Ta100": [9.56, 8.32, 5.46], "Ta103": [6.31, 9.75, 5.86], "Se105": [0.42, 7.37, 9.07]}}, {"charge": "0", "unpaired_electrons": 1, "carriers": "on or beside the defect", "formation_energy_in_r2scan_ev": 9.69, "bonds_of_the_added_Se": "O at 1.65, O at 1.68, O at 1.74, O at 1.98 Å", "atoms_with_most_spin": [{"atom": "O45", "spin": 0.36, "from_the_added_atom_angstrom": 2.0, "bonds": "Ta at 1.93, Se at 1.98 Å"}, {"atom": "Se105", "spin": 0.25}, {"atom": "O12", "spin": 0.18, "from_the_added_atom_angstrom": 1.7, "bonds": "Se at 1.74, Ta at 2.03 Å"}], "unpaired_electrons_tried_in_either_method": [1], "starts": {"HSE06": 2, "r²SCAN": 18}, "largest_force_ev_per_angstrom": 0.014, "relaxed_positions_of_atoms_that_moved_over_0.15_angstrom": {"O12": [9.62, 8.13, 9.36], "O15": [4.48, 8.99, 10.05], "O30": [-0.16, 6.6, 7.74], "O33": [1.01, 9.87, 8.48], "O36": [-0.12, 6.38, 10.33], "O45": [1.94, 7.56, 9.42], "Se105": [-0.02, 7.52, 9.11]}}, {"charge": "−1", "unpaired_electrons": 0, "carriers": "on or beside the defect", "lowest_of_the_charges_tried_at_fermi_levels": "above 2.04 eV", "formation_energy_in_r2scan_ev": 10.11, "correction_included_in_hse06_ev": 0.13, "bonds_of_the_added_Se": "O at 1.69, O at 1.70, O at 1.72 Å", "unpaired_electrons_tried_in_either_method": [0, 2], "starts": {"HSE06": 1, "r²SCAN": 17}, "largest_force_ev_per_angstrom": 0.024, "relaxed_positions_of_atoms_that_moved_over_0.15_angstrom": {"O8": [0.38, 1.09, 8.41], "O12": [9.28, 8.73, 9.55], "O14": [8.63, 11.09, 9.45], "O15": [4.46, 9.04, 10.11], "O17": [3.15, 0.34, 9.4], "O30": [0.15, 6.48, 7.7], "O32": [9.05, 8.51, 0.91], "O33": [1.24, 10.02, 8.36], "O36": [0.39, 6.34, 10.26], "O43": [8.58, 7.68, 7.06], "O45": [2.18, 7.65, 9.11], "O49": [4.48, 10.62, 7.7], "O50": [6.91, 0.41, 6.23], "O53": [1.7, 4.6, 0.7], "O62": [7.04, 9.09, 10.36], "O72": [1.93, 9.78, 10.79], "Ta76": [8.65, 10.09, 11.12], "Ta88": [3.16, 9.49, 8.86], "Ta96": [4.56, 1.3, 8.36], "Ta103": [6.31, 9.7, 5.86], "Se105": [0.5, 7.51, 9.0]}}]}